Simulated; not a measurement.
{"formula": "Sr3IO6", "space_group": "R-3", "property": "relaxed structure and formation energy", "method": {"name": "r²SCAN", "program": "dft", "known_error": "On oxides and halides in our tests, it missed measured formation enthalpies by 0.07 eV per atom and volumes by 1% on average. Its competing phases and elements may have used any of our builds. Put on one zero, their energies agreed within 0.13 meV per atom in nine of ten, but about one magnetic run in fifty ended in another state."}, "notes": ["A learned potential took the relaxation's first steps, and DFT finished it. No distortion of lower symmetry was looked for, except any that an order of spins or orbitals brings, so the crystal may be unstable against one.", "The values with spin–orbit coupling rest on a further run, with no atom moved. All the others leave it out.", "The hull is built from a list of measured and predicted phases of these elements, in the same method. Most of those were relaxed by a learned potential and then loosely by DFT, which in a few left the potential's cell as it was.", "A label such as I1 counts that element's sites, in the structure's order.", "The formation energy is relative to fcc Sr (ferromagnetic in r²SCAN, unlike the real metal; the moments lower that metal by about 8 meV per Sr atom), solid I₂ and O₂ molecules.", "Our list of phases has no other structure of this formula, so none was compared.", "The gap in r²SCAN is typically 20 to 30% too narrow, by our tests."], "values": {"formation_energy_eV_per_atom": -2.116, "energy_above_hull_meV_per_atom": 96, "cohesive_energy_eV_per_atom": 4.48, "band_gap_eV": 1.2, "gap_is_direct": false, "least_direct_gap_eV": 1.69, "density_g_per_cm3": 4.82, "volume_Å3_per_atom": 16.75, "magnetic_order": "none", "formation_energy_with_spin_orbit_eV_per_atom": -2.108, "band_gap_with_spin_orbit_eV": 1.2, "least_direct_gap_with_spin_orbit_eV": 1.69, "dimensions_of_bonding": 3, "is_polar": false, "nearest_neighbours_Å": {"I–O": 1.89, "Sr–O": 2.41}, "neighbours": {"Sr": "6 O at 2.41 to 2.60 Å", "I1": "6 O at 1.89 Å [IO₆ octahedron]", "I2": "6 O at 2.13 Å [IO₆ octahedron, angles 84 to 96°]", "O1": "1 I at 1.89 Å and 3 Sr (1 at 2.54, 1 at 2.59 and 1 at 2.60 Å)", "O2": "1 I at 2.13 Å and 3 Sr (1 at 2.41, 1 at 2.46 and 1 at 2.52 Å)"}, "shortest_distances_of_other_pairs_Å": {"Sr–Sr": 3.64}, "lowest_mixture_of_other_formulas": [{"formula": "Sr5I2O12", "space_group": "Pnma", "share_of_atoms": 0.831, "formation_energy_eV_per_atom": -2.079, "structure_is_by_analogy": true}, {"formula": "SrO", "space_group": "Fm-3m", "share_of_atoms": 0.138, "formation_energy_eV_per_atom": -2.976, "structure_is_from": "the Materials Project"}, {"formula": "Sr2OI2", "space_group": "Ibam", "share_of_atoms": 0.031, "formation_energy_eV_per_atom": -2.404, "structure_is_from": "the Materials Project"}], "energy_above_that_mixture_meV_per_atom": 96}, "structure": {"cell": {"a": 9.966, "c": 11.683}, "sites": [["Sr", "18f", 0.0397, 0.2737, 0.2093], ["I", "3a", 0, 0, 0], ["I", "3b", 0, 0, 0.5], ["O", "18f", 0.0244, 0.1645, 0.9046], ["O", "18f", 0.0275, 0.195, 0.4059]], "relaxed_in": "r²SCAN", "before_relaxation": {"source": "a calculated one from the Alexandria database", "space_group": "R-3", "cell": {"a": 10.061, "c": 11.784}, "sites": [["Sr", "18f", 0.0401, 0.2737, 0.2096], ["I", "3a", 0, 0, 0], ["I", "3b", 0, 0, 0.5], ["O", "18f", 0.0251, 0.1651, 0.9039], ["O", "18f", 0.0285, 0.1953, 0.4061]]}}, "notes_on_the_results": {"notes": ["Through its 6 O, Sr shares edges with 4 Sr and 2 I, and corners with 4 Sr (Sr–O–Sr 115 to 117°) and 2 I. Through its 6 O, each I shares edges with 6 Sr, and corners with 6 Sr.", "The relaxed crystal is itself among the listed phases, one from Alexandria.", "No moments survive from a start with parallel spins.", "The band gap is indirect, from the zone-boundary point k = (0, 1, 0.5) to Γ. The least direct gap lies at a point near k = (0.1, 0.1, 0). Here k is in the reciprocal axes of the conventional cell."]}, "run_times": {"relaxation_and_ground_state": ["The learned potential PET-MAD, first guess at the structure, which DFT may not use (20 atoms): 17 s on 4 vCPUs (AMD EPYC).", "r²SCAN single point, 2 runs (20 atoms): 8 s (3×3×3 k-mesh) and 10 s (32 k-points, spin-polarised) on 4 vCPUs.", "r²SCAN single point (20 atoms, 128 k-points): 4 s on 16 vCPUs (AMD EPYC).", "r²SCAN relaxation (20 atoms, 32 k-points, 8 steps): 5 s on 16 vCPUs (AMD EPYC).", "r²SCAN single point with band energies (20 atoms, 32 k-points, bands at 55 k-points): 10 s on 16 vCPUs (Intel Xeon).", "r²SCAN single point with band energies (20 atoms, 32 k-points, bands at 25 k-points): 10 s on 4 vCPUs (AMD EPYC).", "r²SCAN+SOC single point with band energies (20 atoms, 3×3×3 k-mesh, bands at 11 k-points): 9 s on 16 vCPUs (Intel Xeon).", "Together these used 10 vCPU-minutes."]}}